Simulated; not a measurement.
{"formula": "KPuO3", "space_group": "Pm-3m", "property": "electric field gradients and quadrupole couplings", "method": {"name": "r²SCAN+U (U = 1 eV on Pu)", "program": "dft", "known_error": "In our tests on 74 crystals, none a known magnet or with a U, 83 quadrupole couplings lay typically 10% from the measured ones, but small ones can be far off, and in four salts with nearly degenerate d orbitals Fe's Mössbauer splittings were mostly 1.6 to 3 times too large."}, "notes": ["The gradients are for atoms at rest. Vzz is the tensor's principal value of largest size. A coupling is the size of eQVzz/h, for the isotope's tabulated quadrupole moment Q (Stone, IAEA, INDC(NDS)-0833, 2021).", "Spin–orbit coupling is left out, which can move the gradients at and beside Pu. In our tests it moved some heavy elements' by next to nothing, and Bi's in Bi₂Se₃ by over half.", "The gradients are those of the magnetic state, whose order, uneven filling of the orbitals or slight distortion can give a site a gradient or an asymmetry that the structure's symmetry forbids. Where it makes a site's atoms differ, the largest is given. An NQR line leaves out the hyperfine field of that order, which would split it.", "The remaining notes are on the crystal's structure and ground state.", "With spin–orbit coupling a gap in r²SCAN+U is usually too narrow, so it needn't be nearer the real one than the gap without.", "r²SCAN+U can choose the wrong magnetic order, or give one to a crystal that really has none."], "caution": "The crystal's structure or ground state is in some doubt; see the notes after the results.", "values": {"sites": {"K": {"Vzz_1e21_V_per_m2": 0.0}, "Pu": {"Vzz_1e21_V_per_m2": 0.0}, "O": {"Vzz_1e21_V_per_m2": 5.29, "asymmetry": 0.0, "Vzz_axis": "along ⟨100⟩ (towards a neighbouring Pu)", "isotope": "17O", "quadrupole_coupling_size_MHz": 3.27, "highest_NQR_line_MHz": 0.982}}}, "structure": {"cell": {"a": 4.264}, "sites": [["K", "1a", 0, 0, 0], ["Pu", "1b", 0.5, 0.5, 0.5], ["O", "3c", 0, 0.5, 0.5]], "relaxed_in": "r²SCAN+U (U = 1 eV on Pu)", "starting_structure": "a calculated one from the Materials Project"}, "ground_state": {"method": "r²SCAN+U", "program": "dft", "energy_above_hull_meV_per_atom": 31, "magnetic_order": "antiferromagnetic"}, "notes_on_the_results": {"notes": ["Among the atoms of O, Vzz lies along 3 different directions.", "By Löwdin's projections, O's p orbital along the axis of Vzz holds 1.49 electrons, and the two across it 1.68 each on average. These counts move charge from anions to cations, so they compare only between sites with like neighbours, and to about 0.03 electron. In our tests an imbalance of under 0.2 electron followed the gradient poorly.", "The remaining notes are on the crystal's structure and ground state.", "The ground state's moments on plutonium are the spins alone, without the orbital moments that spin–orbit coupling brings. The real moments on plutonium, and their order, may be quite different, or they may vanish.", "The electrons with a U may settle in several states, and this is the lowest that a search found in this cell."]}, "run_times": {"this_property": ["r²SCAN+U single point with electric field gradients (10 atoms, 6×6×6 k-mesh, spin-polarised): 48 s on 4 vCPUs (Intel Xeon).", "r²SCAN+U single point (10 atoms, 6×6×6 k-mesh, spin-polarised): 51 s on 4 vCPUs (Intel Xeon).", "Together these used 6.6 vCPU-minutes."]}}